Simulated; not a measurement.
{"series": "exchange with a surface group, as the crystal changes (reaction: Si₂H₆(g) + H* → Si₂H₅* + H₂(g); face: (110); cover of the other sites: H)", "what_changes": "the crystal", "about": "These values are gathered from the members' own records, and the series may have further members that aren't given here. A pair of members is compared in the methods that have both. The methods disagree on it if two put it in opposite orders, each by more than any stated margin, and it's otherwise too close to tell if one is within that margin. Signs are counted likewise. A percentage is null where the mean size is within the margin. Agreement between methods doesn't show that they're right.", "quantities": [{"quantity": "the barrier from the lowest earlier minimum on the surface to the saddle, in eV", "methods_and_checks": ["Plane-wave PAW DFT on slabs in the DFT code, with no zero-point terms. A learned potential proposed the structures, r²SCAN+rVV10 converged them, and any other method is a single point on those. This sort of step hasn't been checked against measurements. Where 17 of our saddles' energies from the gas were set against experiments, mostly for small molecules on silicon and metals, r²SCAN+rVV10 was off by 0.38 eV on average (70% of their mean size), and too low in 16. On the same structures the error was 0.30 eV (55%) in rev-vdW-DF2, 0.28 eV (51%) in RPBE. RPBE has no dispersion term, so can put a state that dispersion binds, as it does a large adsorbed molecule, far too high. The methods' agreement is therefore also counted without it. A value “on a cluster” is a hybrid's on the slab, corrected to the named method on a cluster that is cut from it, and so isn't independent of that hybrid's."], "members": [{"member": "Ge, at a surface Ge atom", "r²SCAN+rVV10": 2.1, "CCSD(T) on a cluster": 2.27, "HSE06-D3(BJ)": 2.13, "rev-vdW-DF2": 2.02, "RPBE": 2.08, "ωB97M-V": 2.2}, {"member": "Si, at a surface Si atom", "r²SCAN+rVV10": 2.11, "CCSD(T) on a cluster": 2.28, "HSE06-D3(BJ)": 2.13, "rev-vdW-DF2": 2.02, "RPBE": 2.09, "ωB97M-V": 2.2}], "agreement": {"margin": 0.03, "all methods but CCSD(T) on a cluster and RPBE": {"on_each_member's_sign": {"agree": 2, "disagree": 0}, "on_each_pair's_order": {"agree": 0, "disagree": 0, "too_close_to_tell": 1}}, "all methods": {"on_each_member's_sign": {"agree": 2, "disagree": 0}, "on_each_pair's_order": {"agree": 0, "disagree": 0, "too_close_to_tell": 1}}, "HSE06-D3(BJ) against r²SCAN+rVV10": {"on_each_member's_sign": {"agree": 2, "disagree": 0}, "on_each_pair's_order": {"agree": 0, "disagree": 0, "too_close_to_tell": 1}, "mean_difference": 0.025, "mean_absolute_difference_as_percent_of_the_mean_size": 1.2, "mean_absolute_difference_in_changes_between_members_as_percent_of_their_mean_size": null}, "rev-vdW-DF2 against r²SCAN+rVV10": {"on_each_member's_sign": {"agree": 2, "disagree": 0}, "on_each_pair's_order": {"agree": 0, "disagree": 0, "too_close_to_tell": 1}, "mean_difference": -0.085, "mean_absolute_difference_as_percent_of_the_mean_size": 4.0, "mean_absolute_difference_in_changes_between_members_as_percent_of_their_mean_size": null}, "ωB97M-V against r²SCAN+rVV10": {"on_each_member's_sign": {"agree": 2, "disagree": 0}, "on_each_pair's_order": {"agree": 0, "disagree": 0, "too_close_to_tell": 1}, "mean_difference": 0.095, "mean_absolute_difference_as_percent_of_the_mean_size": 4.5, "mean_absolute_difference_in_changes_between_members_as_percent_of_their_mean_size": null}, "CCSD(T) on a cluster against r²SCAN+rVV10": {"on_each_member's_sign": {"agree": 2, "disagree": 0}, "on_each_pair's_order": {"agree": 0, "disagree": 0, "too_close_to_tell": 1}, "mean_difference": 0.17, "mean_absolute_difference_as_percent_of_the_mean_size": 8.1, "mean_absolute_difference_in_changes_between_members_as_percent_of_their_mean_size": null}, "RPBE against r²SCAN+rVV10": {"on_each_member's_sign": {"agree": 2, "disagree": 0}, "on_each_pair's_order": {"agree": 0, "disagree": 0, "too_close_to_tell": 1}, "mean_difference": -0.02, "mean_absolute_difference_as_percent_of_the_mean_size": 1.0, "mean_absolute_difference_in_changes_between_members_as_percent_of_their_mean_size": null}}}, {"quantity": "the largest rise on the whole way from the reactants to the products, any desorption included, in eV", "methods_and_checks": ["Plane-wave PAW DFT on slabs in the DFT code, with no zero-point terms. A learned potential proposed the structures, r²SCAN+rVV10 converged them, and any other method is a single point on those. This sort of step hasn't been checked against measurements. Where 17 of our saddles' energies from the gas were set against experiments, mostly for small molecules on silicon and metals, r²SCAN+rVV10 was off by 0.38 eV on average (70% of their mean size), and too low in 16. On the same structures the error was 0.30 eV (55%) in rev-vdW-DF2, 0.28 eV (51%) in RPBE. RPBE has no dispersion term, so can put a state that dispersion binds, as it does a large adsorbed molecule, far too high. The methods' agreement is therefore also counted without it. A value “on a cluster” is a hybrid's on the slab, corrected to the named method on a cluster that is cut from it, and so isn't independent of that hybrid's."], "members": [{"member": "Ge, at a surface Ge atom", "r²SCAN+rVV10": 2.1, "CCSD(T) on a cluster": 2.27, "HSE06-D3(BJ)": 2.13, "rev-vdW-DF2": 2.02, "RPBE": 2.21, "ωB97M-V": 2.2}, {"member": "Si, at a surface Si atom", "r²SCAN+rVV10": 2.11, "CCSD(T) on a cluster": 2.28, "HSE06-D3(BJ)": 2.13, "rev-vdW-DF2": 2.02, "RPBE": 2.22, "ωB97M-V": 2.2}], "agreement": {"margin": 0.03, "all methods but CCSD(T) on a cluster and RPBE": {"on_each_member's_sign": {"agree": 2, "disagree": 0}, "on_each_pair's_order": {"agree": 0, "disagree": 0, "too_close_to_tell": 1}}, "all methods": {"on_each_member's_sign": {"agree": 2, "disagree": 0}, "on_each_pair's_order": {"agree": 0, "disagree": 0, "too_close_to_tell": 1}}, "HSE06-D3(BJ) against r²SCAN+rVV10": {"on_each_member's_sign": {"agree": 2, "disagree": 0}, "on_each_pair's_order": {"agree": 0, "disagree": 0, "too_close_to_tell": 1}, "mean_difference": 0.025, "mean_absolute_difference_as_percent_of_the_mean_size": 1.2, "mean_absolute_difference_in_changes_between_members_as_percent_of_their_mean_size": null}, "rev-vdW-DF2 against r²SCAN+rVV10": {"on_each_member's_sign": {"agree": 2, "disagree": 0}, "on_each_pair's_order": {"agree": 0, "disagree": 0, "too_close_to_tell": 1}, "mean_difference": -0.085, "mean_absolute_difference_as_percent_of_the_mean_size": 4.0, "mean_absolute_difference_in_changes_between_members_as_percent_of_their_mean_size": null}, "ωB97M-V against r²SCAN+rVV10": {"on_each_member's_sign": {"agree": 2, "disagree": 0}, "on_each_pair's_order": {"agree": 0, "disagree": 0, "too_close_to_tell": 1}, "mean_difference": 0.095, "mean_absolute_difference_as_percent_of_the_mean_size": 4.5, "mean_absolute_difference_in_changes_between_members_as_percent_of_their_mean_size": null}, "CCSD(T) on a cluster against r²SCAN+rVV10": {"on_each_member's_sign": {"agree": 2, "disagree": 0}, "on_each_pair's_order": {"agree": 0, "disagree": 0, "too_close_to_tell": 1}, "mean_difference": 0.17, "mean_absolute_difference_as_percent_of_the_mean_size": 8.1, "mean_absolute_difference_in_changes_between_members_as_percent_of_their_mean_size": null}, "RPBE against r²SCAN+rVV10": {"on_each_member's_sign": {"agree": 2, "disagree": 0}, "on_each_pair's_order": {"agree": 0, "disagree": 0, "too_close_to_tell": 1}, "mean_difference": 0.11, "mean_absolute_difference_as_percent_of_the_mean_size": 5.2, "mean_absolute_difference_in_changes_between_members_as_percent_of_their_mean_size": null}}}, {"quantity": "the saddle's energy from the gas, in eV", "methods_and_checks": ["Plane-wave PAW DFT on slabs in the DFT code, with no zero-point terms. A learned potential proposed the structures, r²SCAN+rVV10 converged them, and any other method is a single point on those. This sort of step hasn't been checked against measurements. Where 17 of our saddles' energies from the gas were set against experiments, mostly for small molecules on silicon and metals, r²SCAN+rVV10 was off by 0.38 eV on average (70% of their mean size), and too low in 16. On the same structures the error was 0.30 eV (55%) in rev-vdW-DF2, 0.28 eV (51%) in RPBE. RPBE has no dispersion term, so can put a state that dispersion binds, as it does a large adsorbed molecule, far too high. The methods' agreement is therefore also counted without it. A value “on a cluster” is a hybrid's on the slab, corrected to the named method on a cluster that is cut from it, and so isn't independent of that hybrid's."], "members": [{"member": "Ge, at a surface Ge atom", "r²SCAN+rVV10": 1.88, "CCSD(T) on a cluster": 2.0, "HSE06-D3(BJ)": 1.78, "rev-vdW-DF2": 1.78, "RPBE": 2.21, "ωB97M-V": 1.91}, {"member": "Si, at a surface Si atom", "r²SCAN+rVV10": 1.89, "CCSD(T) on a cluster": 2.0, "HSE06-D3(BJ)": 1.8, "rev-vdW-DF2": 1.78, "RPBE": 2.22, "ωB97M-V": 1.91}], "agreement": {"margin": 0.03, "all methods but CCSD(T) on a cluster and RPBE": {"on_each_member's_sign": {"agree": 2, "disagree": 0}, "on_each_pair's_order": {"agree": 0, "disagree": 0, "too_close_to_tell": 1}}, "all methods": {"on_each_member's_sign": {"agree": 2, "disagree": 0}, "on_each_pair's_order": {"agree": 0, "disagree": 0, "too_close_to_tell": 1}}, "HSE06-D3(BJ) against r²SCAN+rVV10": {"on_each_member's_sign": {"agree": 2, "disagree": 0}, "on_each_pair's_order": {"agree": 0, "disagree": 0, "too_close_to_tell": 1}, "mean_difference": -0.095, "mean_absolute_difference_as_percent_of_the_mean_size": 5.0, "mean_absolute_difference_in_changes_between_members_as_percent_of_their_mean_size": null}, "rev-vdW-DF2 against r²SCAN+rVV10": {"on_each_member's_sign": {"agree": 2, "disagree": 0}, "on_each_pair's_order": {"agree": 0, "disagree": 0, "too_close_to_tell": 1}, "mean_difference": -0.105, "mean_absolute_difference_as_percent_of_the_mean_size": 5.6, "mean_absolute_difference_in_changes_between_members_as_percent_of_their_mean_size": null}, "ωB97M-V against r²SCAN+rVV10": {"on_each_member's_sign": {"agree": 2, "disagree": 0}, "on_each_pair's_order": {"agree": 0, "disagree": 0, "too_close_to_tell": 1}, "mean_difference": 0.025, "mean_absolute_difference_as_percent_of_the_mean_size": 1.3, "mean_absolute_difference_in_changes_between_members_as_percent_of_their_mean_size": null}, "CCSD(T) on a cluster against r²SCAN+rVV10": {"on_each_member's_sign": {"agree": 2, "disagree": 0}, "on_each_pair's_order": {"agree": 0, "disagree": 0, "too_close_to_tell": 1}, "mean_difference": 0.115, "mean_absolute_difference_as_percent_of_the_mean_size": 6.1, "mean_absolute_difference_in_changes_between_members_as_percent_of_their_mean_size": null}, "RPBE against r²SCAN+rVV10": {"on_each_member's_sign": {"agree": 2, "disagree": 0}, "on_each_pair's_order": {"agree": 0, "disagree": 0, "too_close_to_tell": 1}, "mean_difference": 0.33, "mean_absolute_difference_as_percent_of_the_mean_size": 17.5, "mean_absolute_difference_in_changes_between_members_as_percent_of_their_mean_size": null}}}, {"quantity": "the adsorption energy, in eV", "methods_and_checks": ["Plane-wave PAW DFT on slabs in the DFT code, with no zero-point terms. A learned potential proposed the structures, r²SCAN+rVV10 converged them, and any other method is a single point on those. This sort of step hasn't been checked against measurements. Where 17 of our saddles' energies from the gas were set against experiments, mostly for small molecules on silicon and metals, r²SCAN+rVV10 was off by 0.38 eV on average (70% of their mean size), and too low in 16. On the same structures the error was 0.30 eV (55%) in rev-vdW-DF2, 0.28 eV (51%) in RPBE. RPBE has no dispersion term, so can put a state that dispersion binds, as it does a large adsorbed molecule, far too high. The methods' agreement is therefore also counted without it. A value “on a cluster” is a hybrid's on the slab, corrected to the named method on a cluster that is cut from it, and so isn't independent of that hybrid's."], "members": [{"member": "Ge, at a surface Ge atom", "r²SCAN+rVV10": -0.22, "CCSD(T) on a cluster": -0.28, "HSE06-D3(BJ)": -0.34, "rev-vdW-DF2": -0.23, "RPBE": 0.13, "ωB97M-V": -0.29}, {"member": "Si, at a surface Si atom", "r²SCAN+rVV10": -0.21, "CCSD(T) on a cluster": -0.28, "HSE06-D3(BJ)": -0.33, "rev-vdW-DF2": -0.24, "RPBE": 0.13, "ωB97M-V": -0.29}], "agreement": {"margin": 0.03, "all methods but CCSD(T) on a cluster and RPBE": {"on_each_member's_sign": {"agree": 2, "disagree": 0}, "on_each_pair's_order": {"agree": 0, "disagree": 0, "too_close_to_tell": 1}}, "all methods": {"on_each_member's_sign": {"agree": 0, "disagree": 2}, "on_each_pair's_order": {"agree": 0, "disagree": 0, "too_close_to_tell": 1}}, "HSE06-D3(BJ) against r²SCAN+rVV10": {"on_each_member's_sign": {"agree": 2, "disagree": 0}, "on_each_pair's_order": {"agree": 0, "disagree": 0, "too_close_to_tell": 1}, "mean_difference": -0.12, "mean_absolute_difference_as_percent_of_the_mean_size": 55.8, "mean_absolute_difference_in_changes_between_members_as_percent_of_their_mean_size": null}, "rev-vdW-DF2 against r²SCAN+rVV10": {"on_each_member's_sign": {"agree": 2, "disagree": 0}, "on_each_pair's_order": {"agree": 0, "disagree": 0, "too_close_to_tell": 1}, "mean_difference": -0.02, "mean_absolute_difference_as_percent_of_the_mean_size": 9.3, "mean_absolute_difference_in_changes_between_members_as_percent_of_their_mean_size": null}, "ωB97M-V against r²SCAN+rVV10": {"on_each_member's_sign": {"agree": 2, "disagree": 0}, "on_each_pair's_order": {"agree": 0, "disagree": 0, "too_close_to_tell": 1}, "mean_difference": -0.075, "mean_absolute_difference_as_percent_of_the_mean_size": 34.9, "mean_absolute_difference_in_changes_between_members_as_percent_of_their_mean_size": null}, "CCSD(T) on a cluster against r²SCAN+rVV10": {"on_each_member's_sign": {"agree": 2, "disagree": 0}, "on_each_pair's_order": {"agree": 0, "disagree": 0, "too_close_to_tell": 1}, "mean_difference": -0.065, "mean_absolute_difference_as_percent_of_the_mean_size": 30.2, "mean_absolute_difference_in_changes_between_members_as_percent_of_their_mean_size": null}, "RPBE against r²SCAN+rVV10": {"on_each_member's_sign": {"agree": 0, "disagree": 2}, "on_each_pair's_order": {"agree": 0, "disagree": 0, "too_close_to_tell": 1}, "mean_difference": 0.345, "mean_absolute_difference_as_percent_of_the_mean_size": 160.5, "mean_absolute_difference_in_changes_between_members_as_percent_of_their_mean_size": null}}}, {"quantity": "the reaction energy, in eV", "methods_and_checks": ["Plane-wave PAW DFT on slabs in the DFT code, with no zero-point terms. A learned potential proposed the structures, r²SCAN+rVV10 converged them, and any other method is a single point on those. This sort of step hasn't been checked against measurements. Where 17 of our saddles' energies from the gas were set against experiments, mostly for small molecules on silicon and metals, r²SCAN+rVV10 was off by 0.38 eV on average (70% of their mean size), and too low in 16. On the same structures the error was 0.30 eV (55%) in rev-vdW-DF2, 0.28 eV (51%) in RPBE. RPBE has no dispersion term, so can put a state that dispersion binds, as it does a large adsorbed molecule, far too high. The methods' agreement is therefore also counted without it. A value “on a cluster” is a hybrid's on the slab, corrected to the named method on a cluster that is cut from it, and so isn't independent of that hybrid's."], "members": [{"member": "Ge, at a surface Ge atom", "r²SCAN+rVV10": -0.38, "CCSD(T) on a cluster": -0.41, "HSE06-D3(BJ)": -0.54, "rev-vdW-DF2": -0.41, "RPBE": 0.06, "ωB97M-V": -0.36}, {"member": "Si, at a surface Si atom", "r²SCAN+rVV10": -0.23, "CCSD(T) on a cluster": -0.25, "HSE06-D3(BJ)": -0.4, "rev-vdW-DF2": -0.27, "RPBE": 0.21, "ωB97M-V": -0.2}], "agreement": {"margin": 0.03, "all methods but CCSD(T) on a cluster and RPBE": {"on_each_member's_sign": {"agree": 2, "disagree": 0}, "on_each_pair's_order": {"agree": 1, "disagree": 0}}, "all methods": {"on_each_member's_sign": {"agree": 0, "disagree": 2}, "on_each_pair's_order": {"agree": 1, "disagree": 0}}, "HSE06-D3(BJ) against r²SCAN+rVV10": {"on_each_member's_sign": {"agree": 2, "disagree": 0}, "on_each_pair's_order": {"agree": 1, "disagree": 0}, "mean_difference": -0.165, "mean_absolute_difference_as_percent_of_the_mean_size": 54.1, "mean_absolute_difference_in_changes_between_members_as_percent_of_their_mean_size": 6.7}, "rev-vdW-DF2 against r²SCAN+rVV10": {"on_each_member's_sign": {"agree": 2, "disagree": 0}, "on_each_pair's_order": {"agree": 1, "disagree": 0}, "mean_difference": -0.035, "mean_absolute_difference_as_percent_of_the_mean_size": 11.5, "mean_absolute_difference_in_changes_between_members_as_percent_of_their_mean_size": 6.7}, "ωB97M-V against r²SCAN+rVV10": {"on_each_member's_sign": {"agree": 2, "disagree": 0}, "on_each_pair's_order": {"agree": 1, "disagree": 0}, "mean_difference": 0.025, "mean_absolute_difference_as_percent_of_the_mean_size": 8.2, "mean_absolute_difference_in_changes_between_members_as_percent_of_their_mean_size": 6.7}, "CCSD(T) on a cluster against r²SCAN+rVV10": {"on_each_member's_sign": {"agree": 2, "disagree": 0}, "on_each_pair's_order": {"agree": 1, "disagree": 0}, "mean_difference": -0.025, "mean_absolute_difference_as_percent_of_the_mean_size": 8.2, "mean_absolute_difference_in_changes_between_members_as_percent_of_their_mean_size": 6.7}, "RPBE against r²SCAN+rVV10": {"on_each_member's_sign": {"agree": 0, "disagree": 2}, "on_each_pair's_order": {"agree": 1, "disagree": 0}, "mean_difference": 0.44, "mean_absolute_difference_as_percent_of_the_mean_size": 144.3, "mean_absolute_difference_in_changes_between_members_as_percent_of_their_mean_size": 0.0}}}]}